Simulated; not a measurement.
{"material": "amorphous Si₆₈Al₂₁B₁₁ oxide", "family": "silicate glasses and oxynitrides", "design": {"base": "Si", "second": "Al", "second_percent": 21, "third": "B", "third_percent": 11, "fourth": null, "fourth_percent": 0, "nitrogen": 0}, "nominal_atomic_percent": {"Al": 7.39, "B": 3.87, "O": 64.79, "Si": 23.94}, "method": "One cell of this glass, which learned potentials quenched from the melt and DFT then relaxed. One cell's values scatter about the glass's. Springs kept the hot anions from pairing. So fast a quench leaves more disorder than a real glass has, and the composition may really crystallise or unmix. VASP then calculated the cells in r²SCAN+rVV10 at one k-point, without spin. A learned potential proposes how the ions follow a strain or a field, and directions in which it slides are pinned. That can leave one cell's modulus a fifth too high. The moduli are Voigt's averages, an upper bound. Neighbours are counted within 1.32 times the cation's usual distance to its three nearest anions, and their means are over the cations. The mean bond length averages each kind of bond's median. The formation energy is from the elements' crystals and molecules, with no correction. The electrons' responses are plain r²SCAN's. The spectrum is of independent electrons on a finer mesh, with the empty bands raised by HSE06's shift. Tauc's line is fitted where α is 30,000 to 200,000 per cm, and no gap is given where it ends well below the cells' lowest transitions. The index is at 633 nm, from ε∞ in a finite field, with that spectrum's dispersion.", "check_against_measurements": {"summary": "Against measurements on dense films and bulk glasses of oxides and oxynitrides, this method's mean error, and its root-mean-square error in a change, were: density 1% low and 5% (45 cases); Young's modulus 18% low and 21% (29 cases); index 1% high and 3% (34 cases); dielectric constant κ 3% low and 37% (76 cases); Tauc gap 13% low and 23% (31 cases, and 1 with no value). Over amorphous materials of all sorts, they were 1% high and 2% for 50 bond lengths, and 1% high and 13% for 53 coordination numbers. No formation energy or thermal conductivity was compared.", "properties": {"density": {"bar": "met", "least_change_taken_as_resolved": "12%"}, "Young's modulus": {"bar": "missed, with an error in a change of 21% (23% among films), against a bar of 11% and 64% for predicting no change", "least_change_taken_as_resolved": "26%"}, "refractive index": {"bar": "missed, with an error in a change of 4.1% among films, against a bar of 3.5% and 19% for predicting no change", "least_change_taken_as_resolved": "7%"}, "dielectric constant κ": {"bar": "missed, with an error in a change of 37% (45% among films), against a bar of 15% and 90% for predicting no change", "least_change_taken_as_resolved": "45%"}, "Tauc gap": {"bar": "missed, with an error in a change of 23%, against a bar of 9% and 39% for predicting no change", "least_change_taken_as_resolved": "26%"}, "mean bond length": {"bar": "missed, with an error in a change of 2.7% among films, against a bar of 2% and 22% for predicting no change", "least_change_taken_as_resolved": "4%"}, "mean coordination number": {"bar": "missed, with an error in a change of 13% (15% among films), against a bar of 10% and 69% for predicting no change", "least_change_taken_as_resolved": "17%"}}}, "atoms_in_the_cell": {"Al": 8, "B": 4, "O": 66, "Si": 24}, "density_g_per_cm3": 2.266, "youngs_modulus_gpa": 72.019, "mean_coordination": 3.972, "mean_bond_length_angstrom": 1.634, "formation_energy_ev_per_atom": -2.949, "bulk_modulus_gpa": 40.987, "shear_modulus_gpa": 29.83, "failures": [], "structure_from_the_learned_potential": {"cubic_cell_side_angstrom": 11.37, "positions_angstrom": {"Al": [[0.416, 7.116, 8.571], [3.26, 2.714, 4.008], [9.754, 9.245, 9.991], [1.419, 9.702, 10.33], [7.541, 5.701, 5.035], [7.411, 6.502, 1.786], [1.258, 1.537, 9.466], [2.693, 0.138, 7.814]], "B": [[8.388, 3.165, 3.97], [9.726, 6.319, 8.856], [7.275, 1.321, 10.818], [5.522, 7.245, 3.585]], "O": [[1.503, 7.899, 9.857], [10.808, 7.587, 3.487], [3.623, 4.242, 8.431], [8.673, 3.398, 7.466], [1.658, 11.124, 9.31], [8.624, 9.483, 6.891], [1.034, 11.275, 1.716], [7.012, 2.734, 0.147], [10.102, 0.554, 0.731], [8.753, 9.215, 4.253], [2.277, 6.41, 8.219], [1.212, 8.862, 4.874], [4.686, 3.781, 10.74], [4.046, 7.917, 1.323], [8.414, 4.486, 4.195], [6.595, 6.358, 3.494], [6.874, 5.072, 6.534], [1.963, 2.526, 5.178], [8.239, 9.448, 10.725], [1.354, 4.174, 7.123], [2.54, 5.347, 10.557], [4.785, 2.255, 4.807], [3.451, 10.412, 2.36], [10.86, 5.646, 8.559], [6.75, 4.255, 9.11], [10.889, 10.514, 6.217], [2.348, 2.656, 10.195], [9.047, 0.795, 7.091], [10.246, 9.796, 2.253], [11.049, 1.845, 9.952], [10.89, 2.494, 6.323], [3.93, 9.332, 5.02], [6.776, 0.222, 0.08], [9.57, 3.061, 0.46], [3.373, 5.486, 6.001], [5.622, 9.283, 11.028], [1.955, 11.208, 4.232], [10.083, 7.6, 9.414], [7.938, 4.96, 1.276], [4.197, 7.337, 10.118], [1.702, 8.407, 2.336], [8.501, 1.329, 10.203], [1.639, 1.62, 7.669], [5.737, 11.147, 4.587], [6.477, 8.89, 5.731], [6.604, 10.695, 9.01], [8.145, 2.667, 2.683], [8.413, 7.074, 5.622], [8.479, 5.934, 8.538], [11.18, 9.749, 11.143], [4.32, 6.832, 4.006], [5.757, 8.592, 3.327], [2.888, 1.68, 2.634], [3.381, 4.381, 3.572], [4.158, 0.306, 8.698], [10.156, 10.386, 8.762], [8.621, 7.686, 2.046], [3.69, 0.283, 6.137], [1.751, 6.408, 4.104], [0.284, 8.14, 7.227], [2.019, 10.143, 6.749], [6.01, 1.051, 6.97], [6.232, 6.85, 0.558], [6.151, 1.766, 9.591], [8.62, 2.256, 4.98], [2.63, 9.634, 0.105]], "Si": [[2.746, 6.769, 9.802], [2.688, 5.024, 7.359], [9.551, 8.534, 3.004], [2.965, 9.086, 1.554], [1.101, 2.697, 6.481], [9.874, 1.706, 10.987], [3.203, 5.719, 4.384], [1.023, 7.77, 3.659], [8.098, 8.63, 5.631], [7.711, 4.665, 7.833], [2.332, 0.203, 2.67], [5.507, 9.54, 4.626], [10.993, 10.684, 1.18], [2.846, 10.461, 5.315], [8.22, 3.43, 1.261], [3.236, 3.947, 10.012], [5.156, 0.941, 5.582], [6.101, 3.314, 10.19], [5.089, 7.824, 0.075], [9.635, 10.679, 7.279], [0.593, 9.34, 6.289], [6.852, 10.2, 10.569], [9.291, 2.273, 6.464], [5.707, 0.559, 8.495]]}}, "structure_relaxed_by_dft": {"cubic_cell_side_angstrom": 11.338, "positions_angstrom": {"Al": [[0.41, 7.086, 8.55], [3.265, 2.716, 3.982], [9.733, 9.212, 9.982], [1.417, 9.681, 10.297], [7.525, 5.675, 5.013], [7.398, 6.488, 1.778], [1.241, 1.538, 9.42], [2.687, 0.143, 7.786]], "B": [[8.361, 3.134, 3.962], [9.69, 6.291, 8.839], [7.239, 1.33, 10.782], [5.513, 7.231, 3.571]], "O": [[1.498, 7.884, 9.821], [10.771, 7.569, 3.477], [3.611, 4.221, 8.414], [8.632, 3.392, 7.443], [1.649, 11.101, 9.281], [8.599, 9.441, 6.899], [1.037, 11.251, 1.697], [6.988, 2.748, 0.157], [10.072, 0.551, 0.692], [8.73, 9.195, 4.261], [2.265, 6.39, 8.187], [1.211, 8.837, 4.863], [4.655, 3.779, 10.738], [4.035, 7.87, 1.315], [8.404, 4.456, 4.193], [6.587, 6.34, 3.48], [6.827, 5.062, 6.505], [1.964, 2.528, 5.145], [8.224, 9.423, 10.719], [1.342, 4.167, 7.092], [2.509, 5.34, 10.529], [4.784, 2.264, 4.788], [3.455, 10.375, 2.354], [10.83, 5.61, 8.554], [6.705, 4.243, 9.085], [10.854, 10.491, 6.205], [2.328, 2.641, 10.172], [9.009, 0.79, 7.102], [10.21, 9.796, 2.264], [10.998, 1.86, 9.876], [10.847, 2.486, 6.285], [3.927, 9.305, 5.015], [6.758, 0.231, 0.095], [9.549, 3.056, 0.45], [3.386, 5.458, 5.981], [5.602, 9.259, 11.012], [1.947, 11.175, 4.211], [10.053, 7.575, 9.392], [7.943, 4.952, 1.288], [4.199, 7.306, 10.071], [1.698, 8.383, 2.33], [8.459, 1.348, 10.154], [1.629, 1.614, 7.629], [5.741, 11.117, 4.583], [6.455, 8.839, 5.718], [6.6, 10.667, 8.994], [8.122, 2.641, 2.671], [8.406, 7.037, 5.611], [8.44, 5.918, 8.515], [11.156, 9.703, 11.124], [4.313, 6.827, 4.002], [5.75, 8.578, 3.301], [2.901, 1.677, 2.619], [3.392, 4.378, 3.536], [4.147, 0.295, 8.675], [10.146, 10.351, 8.755], [8.594, 7.685, 2.032], [3.683, 0.292, 6.113], [1.745, 6.383, 4.102], [0.28, 8.116, 7.211], [2.015, 10.12, 6.733], [6.005, 1.065, 6.959], [6.228, 6.815, 0.542], [6.117, 1.765, 9.586], [8.565, 2.218, 4.974], [2.635, 9.601, 0.094]], "Si": [[2.739, 6.756, 9.768], [2.684, 5.004, 7.333], [9.521, 8.525, 3.001], [2.964, 9.051, 1.544], [1.091, 2.691, 6.443], [9.839, 1.71, 10.926], [3.205, 5.704, 4.366], [1.018, 7.741, 3.649], [8.079, 8.591, 5.632], [7.664, 4.656, 7.807], [2.336, 0.204, 2.651], [5.501, 9.511, 4.61], [10.961, 10.659, 1.174], [2.841, 10.432, 5.296], [8.203, 3.42, 1.258], [3.209, 3.938, 9.999], [5.155, 0.951, 5.568], [6.068, 3.315, 10.181], [5.082, 7.79, 0.068], [9.606, 10.645, 7.278], [0.593, 9.317, 6.276], [6.835, 10.175, 10.559], [9.249, 2.259, 6.453], [5.696, 0.559, 8.479]]}}, "run_times": ["melt and quench on the learned potential PET-MAD-S 1.6 (with VASP's single points, to correct its pressure), 6 runs (97 to 102 atoms): 2,989 to 5,128 s each on 4 vCPUs (AMD EPYC, Intel Xeon).", "r²SCAN+rVV10 relaxation in VASP, 6 runs (97 to 102 atoms): 292 to 786 s each on 16 vCPUs (AMD EPYC).", "r²SCAN response to a field in VASP, 4 runs (97 to 102 atoms): 844 to 1,170 s each on 16 vCPUs (AMD EPYC).", "r²SCAN response to a field in VASP (again, by damped steps, as the Born charges had missed their sum rule), 3 runs (102 atoms): 1,080 to 2,063 s each on 16 vCPUs (AMD EPYC, Intel Xeon).", "r²SCAN+rVV10 force constants in VASP, 4 runs (97 to 102 atoms): 465 to 672 s each on 16 vCPUs (AMD EPYC, Intel Xeon).", "r²SCAN+rVV10 elastic constants in VASP, 6 runs (97 to 102 atoms): 614 to 998 s each on 16 vCPUs (AMD EPYC, Intel Xeon).", "HSE06 levels in VASP, 4 runs (97 to 102 atoms): 101 to 174 s each on 16 vCPUs (AMD EPYC).", "r²SCAN optical spectrum in VASP, 4 runs (97 to 102 atoms): 377 to 628 s each on 16 vCPUs (AMD EPYC, Intel Xeon)."]}